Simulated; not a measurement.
{"formula": "Cu2ZrTe3", "space_group": "C2/m", "property": "point defect", "of": {"defect": "Tb on Cu's site", "site": ["Cu", "4i", 0.0487, 0, 0.1482]}, "method": {"name": "r²SCAN+rVV10 supercell at one k-point, searched from several starting structures in PBEsol, corrected for its size, and set against HSE06's band edges, with the 4f electrons of Tb held in the core, as many as Tb³⁺ has", "program": "VASP 6.6.1, with our DFT code for the band edges and the permittivity, and pydefect 0.10.1 for the correction", "known_error": "This sort of defect wasn't checked systematically, but donors' levels deeper than 0.1 eV were 0.4 eV from measured ones on average, and anion vacancies' 0.6 eV; any level at which the 4f shell of Tb gains or loses an electron is missing, and so is any charge that needs one; formation energies were 0.5 eV off for Schottky and Frenkel pairs, nearly all in halides, and a like calculation of neutral oxygen vacancies was 0.8 eV off; those tests had no host whose gap r²SCAN closes."}, "notes": ["The remaining notes are on the crystal's structure and ground state.", "r²SCAN+rVV10 puts Cu's and Ag's filled d levels too high, so such a compound's gap is typically 0.6 to 1.1 eV too narrow, and can close."], "caution": "Some of these results are doubtful; see the notes after them.", "structure": {"cell": {"a": 20.375, "b": 4.062, "c": 7.289, "beta": 98.83}, "sites": [["Cu", "4i", 0.0487, 0, 0.1482], ["Cu", "4i", 0.2857, 0, 0.576], ["Zr", "4i", 0.3539, 0, 0.9493], ["Te", "4i", 0.079, 0, 0.8171], ["Te", "4i", 0.2499, 0, 0.2204], ["Te", "4i", 0.4154, 0, 0.6372]], "relaxed_in": "r²SCAN+rVV10", "starting_structure": "a calculated one from the Materials Project"}, "values": {"host_band_gap_eV": 0.3, "stable_charges": [2, 1, 0], "further_charges_may_be_stable": true, "transition_levels": [{"charges": "+2/+1", "above_valence_band_eV": 0.06, "below_conduction_band_eV": 0.24, "kind": "shallow donor"}, {"charges": "+1/0", "above_valence_band_eV": 0.24, "below_conduction_band_eV": 0.06, "kind": "shallow donor"}], "formation_energy_with_fermi_level_at_valence_band_top_eV": {"+2": 2.27, "+1": 2.33, "0": 2.57}, "formation_energy_with_fermi_level_in_mid_gap_eV": 2.48, "growth_for_these_energies": {"favours_the_defect": "most", "chemical_potentials_from_elements_at_0_K_eV": {"Tb": -3.6, "Cu": 0.0}, "in_equilibrium_with": ["elemental Cu", "solid ZrTe₂ from the Materials Project", "solid Tb₂Te₃ from the Materials Project"]}}, "ground_state": {"method": "r²SCAN+rVV10", "program": "our DFT code", "energy_above_hull_meV_per_atom": 0, "magnetic_order": "none"}, "notes_on_the_results": {"notes": ["Charges from +2 to 0 were calculated, in a supercell of 48 atoms whose images lie 10.9 Å apart. There, at one mean-value k-point, away from Γ, VASP relaxed 14 defect structures with PBEsol, and then, with r²SCAN+rVV10, the best at each charge that the defect held. A relaxation stops, often at its first step in the second functional, once it is predicted to gain under 4 meV more in the first or 8 meV in the second, and that gain is counted. One that runs out of steps may have up to 50 meV left. The size correction (after Kumagai and Oba) uses a static permittivity of 11 to 21 by axis, from our DFT code's perturbation theory with r²SCAN. That functional gives this crystal next to no gap, so the permittivity is a rough one, from a coarse k-mesh that avoids the points of high symmetry, and with the response to a field in HSE06. Of two sites it is on the one that is lowest at a charge of +2, by 0.65 eV in PBEsol. Its other charges were started only there, and on another site its levels may differ.", "Aligned by the mean electrostatic potential, HSE06's valence-band top lies 0.29 eV below r²SCAN+rVV10's, and its conduction-band bottom 0.02 eV above r²SCAN+rVV10's, whose bands overlap by 0.01 eV with the supercell's settings. Since its bands meet or nearly do, r²SCAN+rVV10's edges needn't be the same states as HSE06's, so whatever rests on them is rough. Spin–orbit coupling is left out, and may narrow that gap by up to a few tenths of an eV. Unless it is said below, a deep level stays put while those edges move, so its depth changes by that edge's shift.", "The level (+2/+1) is shallow: no deeper state of its electron was found by a search that began in PBEsol, and a hydrogen-like model with a calculated band mass of 0.94 free-electron masses binds it by roughly 0.24 eV. The level (+1/0) is shallow: no deeper state of its electron was found by a search that began in PBEsol, and a hydrogen-like model with a calculated band mass of 0.94 free-electron masses binds it by roughly 0.06 eV.", "At a charge of +2, it has 5 Te at 2.89 to 3.44 Å, where Cu had 4 Te at 2.58 to 2.65 Å, 1 Cu at 2.70 Å and 2 Zr at 3.00 Å (of which 1 Cu is now 3.91 Å away and 2 Zr are now 4.15 to 4.18 Å away), and lies 1.8 Å off the site, and one Te atom has moved 1.0 Å towards the defect's site.", "At a charge of 0 it or the atoms near it can rearrange, but the best such structure that was found misses being stable by 0.69 eV where it comes nearest: it has 4 Te at 2.85 to 3.07 Å and 1 Cu at 3.42 Å, where Cu had 4 Te at 2.58 to 2.65 Å, 1 Cu at 2.70 Å and 2 Zr at 3.00 Å (of which 2 Zr are now 3.65 to 3.76 Å away), and lies 1.1 Å off the site, and 3 Te atoms have moved 0.6 to 0.8 Å off their sites.", "The 4f electrons of Tb are held in the core, so any band edge, level or trapping that they would bring is left out. No run was made at a negative charge, since the search stops where PBEsol shows no level of the defect's own for more electrons, so such a state isn't ruled out.", "The level (+2/+1) lies so near the valence-band top that the charge +2 may not be stable. With so narrow a gap in r²SCAN the bands are far from parabolic, so the band mass is rough, and so is a shallow level's depth. Only the nearest neighbours are listed, so longer bonds may be left out."]}, "run_times": {"this_property": ["Our DFT code, r²SCAN single point (12 atoms, 36 k-points): 10 s on 4 vCPUs (AMD EPYC).", "Our DFT code, r²SCAN single point (12 atoms, 360 k-points): 16 s on 16 vCPUs (AMD EPYC).", "Our DFT code, r²SCAN single point with band energies, 3 runs (12 atoms, 160 k-points): from 10 s (bands at 21 k-points) to 22 s (bands at 233 k-points) on 16 vCPUs (AMD EPYC), summing to 43 s.", "Our DFT code, r²SCAN single point with band energies (12 atoms, 80 k-points, bands at 4 k-points): 20 s on 4 vCPUs (AMD EPYC).", "Our DFT code, HSE06 single point with band energies, 4 runs (12 atoms, 64 k-points): from 6.2 min (bands at 3 k-points) to 8.2 min (bands at 11 k-points) on 16 vCPUs (AMD EPYC), summing to 30 min.", "Our DFT code, HSE06 single point (12 atoms, 64 k-points): 3.6 min on 16 vCPUs (AMD EPYC).", "Our DFT code, r²SCAN DFPT permittivity and Born charges with their ground state, stopped by an error (12 atoms, 36 k-points): 4.5 min on 16 vCPUs (AMD EPYC).", "Our DFT code, HSE06 DFPT permittivity and Born charges with their ground state (12 atoms, 36 k-points): 46 min on 32 vCPUs (AMD EPYC).", "Our DFT code, r²SCAN DFPT Γ-point phonons with their ground state (12 atoms, 36 k-points): 19 min on 16 vCPUs (AMD EPYC).", "pydefect, finite-size charge corrections, 10 runs: 2 to 4 s each on 4 vCPUs (AMD EPYC), summing to 28 s.", "Its runs, timed or not, include those on the perfect crystal, and any on an element, but not those behind its hull of competing phases."]}}